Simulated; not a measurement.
{"formula": "TiCo6Si6", "space_group": "P6/mmm", "property": "plasma frequency and Fermi velocity", "method": {"name": "r²SCAN", "program": "The DFT code and BoltzTraP2 26.3.1", "known_error": "In our tests on 28 metals, its plasma frequencies missed the measured ones by 13% in the median and were mostly too high, most of all in the magnets Fe and FeSn, at 1.7 and 2.6 times the measured."}, "notes": ["BoltzTraP2 interpolated the bands from 750 irreducible k-points. The sums over the Fermi surface are at 300 K, without spin–orbit coupling. The plasma frequency is Drude's, unscreened. All electrons are taken to have one mean free path λ, which isn't calculated. Correlations that make electrons heavier are left out.", "These are the figures of the magnetic order that is given, and can change much with that order.", "The remaining notes are on the crystal's structure and ground state.", "r²SCAN puts the magnetic metals Cr, Fe and Co too low in energy beside many of their compounds, so one that has been made can seem unstable, most of all where that element is among its competing phases.", "r²SCAN can give a metal moments that are too large, or that the real one lacks, and can choose the wrong order."], "caution": "The crystal's structure or ground state is in some doubt; see the notes after the results.", "values": {"plasma_frequency_eV": 3.4, "rms_fermi_velocity_1e5_m_per_s": 4.06, "resistivity_times_mean_free_path_1e-16_ohm_m2": 18.4, "lowest_plasma_frequency_eV": 2.16, "highest_plasma_frequency_eV": 5.03, "resistivity_times_mean_free_path_along_best_axis_1e-16_ohm_m2": 8.82, "resistivity_times_mean_free_path_along_worst_axis_1e-16_ohm_m2": 40.2, "spin_polarisation_of_current_percent": -3}, "structure": {"cell": {"a": 4.814, "c": 7.41}, "sites": [["Ti", "1a", 0, 0, 0], ["Co", "6i", 0.5, 0, 0.2491], ["Si", "2c", "1/3", "2/3", 0], ["Si", "2d", "1/3", "2/3", 0.5], ["Si", "2e", 0, 0, 0.3395]], "relaxed_in": "r²SCAN", "starting_structure": "a guess, made by putting other elements into a known structure and scaling its cell"}, "ground_state": {"method": "r²SCAN", "program": "dft", "energy_above_hull_meV_per_atom": 102, "magnetic_order": "ferromagnetic", "kind_of_order_is_decided_in_this_method": false}, "notes_on_the_results": {"notes": ["The plasma frequency is 2.16 eV in the ab plane and 5.03 along c, with a root mean square of 3.40.", "The resistivity times λ is 40.2 × 10⁻¹⁶ Ω m² in the ab plane and 8.82 along c, with a harmonic mean of 18.4.", "The mean plasma frequency is 2.37 eV for the majority spin and 2.44 eV for the minority spin, which add in squares. In these sums the two spins have 0.16 and 0.15 states per eV and atom, with root-mean-square velocities of 3.91 and 4.21 × 10⁵ m/s. With one relaxation time, the current's spin polarisation is 3%, in favour of the minority spin.", "The remaining notes are on the crystal's structure and ground state.", "The magnetic order is undecided, since the lowest states are too close to rank with confidence."]}, "run_times": {"this_property": ["r²SCAN single point with band energies, 8 runs (13 atoms, 1,152 k-points, spin-polarised): from 20 s (bands at 56 k-points) to 38 s (bands at 320 k-points) on 16 vCPUs (AMD EPYC), summing to 3.6 min.", "BoltzTraP2, band interpolation and Boltzmann transport, 4 runs (13 atoms): from 6 s (13 bands, 56 irreducible k-points) to 16 s (17 bands, 750 irreducible k-points) on 4 vCPUs (AMD EPYC), summing to 35 s.", "Together these used 60 vCPU-minutes."]}}